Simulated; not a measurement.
{"formula": "BaVF6", "space_group": "C2/m", "property": "effective masses", "method": {"name": "r²SCAN+U without spin–orbit coupling or phonons, as the bare bands' conductivity masses, averaged over each edge's carriers at 300 K", "program": "The DFT code and BoltzTraP2 26.3.1"}, "notes": ["A carrier's mass is the harmonic mean over directions.", "The distance to the next band is the least at one k-point, among the states within 0.1 eV of the edge.", "A density-of-states mass is that of one band with both spins which would hold as many carriers.", "The moments are held in their order, which a real crystal may have lost at 300 K. Another order, even of nearly the same energy, can halve or double a heavy mass.", "These masses can depend strongly on the U, and with the same U two codes differed by a quarter in one of our tests. Real carriers in such a crystal may hop as small polarons, which are left out.", "Coordinates of k are in the reciprocal axes of the conventional cell.", "The remaining notes are on the crystal's structure and ground state.", "In our tests on five chlorides and bromides, the gap in r²SCAN with a U was up to 1.5 eV too narrow. We have tested no fluoride, whose gap may be several eV too narrow.", "r²SCAN+U can choose the wrong magnetic order, or give one to a crystal that really has none.", "A U can give moments to a compound with one d electron that really has none, as it does the metal SrVO₃, and VO₂, whose ions really pair.", "With a U, an order of the d orbitals can distort a crystal far more than it really does."], "caution": "Some of these results are doubtful; see the notes after them.", "structure": {"cell": {"a": 6.439, "b": 7.445, "c": 4.817, "beta": 102.76}, "sites": [["Ba", "2a", 0, 0, 0], ["V", "2d", 0, 0.5, 0.5], ["F", "4i", 0.2284, 0, 0.577], ["F", "8j", 0.0948, 0.326, 0.7683]], "relaxed_in": "r²SCAN+U (U = 1 eV on V)", "starting_structure": "a calculated one from the Open Quantum Materials Database"}, "values": {"electron_mass_mₑ": 11, "electron_masses_by_direction_mₑ": {"along b": 8.6, "at 14° from the normal to the bc plane": 9.3, "at 14° from c": 17}, "electron_density_of_states_mass_mₑ": 7.9, "effective_density_of_conduction_states_at_300_K_per_cm3": 5.6e+20, "conduction_bottom_at": "zone-boundary point k = (0.5, 0.5, −0.5)", "distance_to_the_next_conduction_band_of_its_spin_eV": 0.0, "distance_to_the_conduction_bottom_of_the_other_spin_eV": 0.72, "hole_mass_mₑ": 19, "hole_masses_by_direction_mₑ": {"at 3° from [101]": 15, "at 20° from [10−1]": 18, "along b": 25}, "hole_density_of_states_mass_mₑ": 7.8, "effective_density_of_valence_states_at_300_K_per_cm3": 5.4e+20, "valence_top_at": "zone-boundary point k = (0, 0, 0.5)", "distance_to_the_next_valence_band_of_its_spin_eV": 2.32, "distance_to_the_valence_top_of_the_other_spin_eV": 2.4}, "ground_state": {"method": "r²SCAN+U", "program": "dft", "energy_above_hull_meV_per_atom": 0, "magnetic_order": "ferromagnetic", "kind_of_order_is_decided_in_this_method": false}, "notes_on_the_results": {"notes": ["The gap of these bands, 1.33 eV, is well under HSE06's, 3.22, but HSE06 can overstate the gaps of such compounds, so either may be the nearer.", "The remaining notes are on the crystal's structure and ground state.", "The crystal's relaxation began in space group R-3m with 8 atoms in the primitive cell, and didn't keep that symmetry.", "The magnetic order is undecided, since the lowest states are too close to rank with confidence.", "The gap depends on the order: in r²SCAN+U and on the same k-points, another state, with opposed spins and no net moment, has a gap that is 0.11 eV wider."], "on_the_method": {"known_error": "We have no test on magnets or on bands as narrow as its electrons' and holes', whose masses depend strongly on the functional and the U, and whose real carriers often hop as small polarons."}}, "run_times": {"this_property": ["r²SCAN+U single point with band energies, 4 runs (8 atoms, 360 k-points, spin-polarised): from 14 s (bands at 240 k-points) to 21 s (bands at 320 k-points) on 16 vCPUs, summing to 69 s.", "BoltzTraP2, band interpolation and Boltzmann transport (8 atoms, 3 bands, 349 irreducible k-points): 6 s on 4 vCPUs (AMD EPYC).", "Together these used 19 vCPU-minutes."]}}